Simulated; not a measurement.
{"formula": "BaCu12Si6", "space_group": "R-3m", "property": "relaxed structure and formation energy", "method": {"name": "r²SCAN", "program": "dft", "known_error": "On alloys and other crystals with few anions or none in our tests, it missed measured formation enthalpies by 0.05 eV per atom and volumes by 1.5% on average. Its competing phases and elements may have used any of our builds. Put on one zero, their energies agreed within 0.13 meV per atom in nine of ten, but about one magnetic run in fifty ended in another state."}, "notes": ["A learned potential took the relaxation's first steps, and DFT finished it. No distortion of lower symmetry was looked for, except any that an order of spins or orbitals brings, so the crystal may be unstable against one.", "The hull is built from a list of measured and predicted phases of these elements, in the same method. Most of those were relaxed by a learned potential and then loosely by DFT, which in a few left the potential's cell as it was.", "In our tests the cohesive energies of 22 transition metals missed by 0.4 eV per atom on average, and a compound carries its elements' errors in proportion.", "The states at the Fermi level are averaged over about 0.1 eV.", "A label such as Cu1 counts that element's sites, in the structure's order.", "The formation energy is relative to bcc Ba, fcc Cu and diamond Si.", "Our list of phases has no other structure of this formula, so none was compared."], "values": {"formation_energy_eV_per_atom": -0.096, "energy_above_hull_meV_per_atom": 81, "cohesive_energy_eV_per_atom": 4.14, "band_gap_eV": 0.0, "states_at_fermi_level_per_eV_per_atom": 0.28, "unenhanced_sommerfeld_coefficient_mJ_per_K2_per_mol_of_atoms": 0.67, "density_g_per_cm3": 6.34, "volume_Å3_per_atom": 14.73, "magnetic_order": "none", "dimensions_of_bonding": 3, "is_polar": false, "nearest_neighbours_Å": {"Cu–Si": 2.33, "Ba–Cu": 3.34}, "neighbours": {"Ba": "6 Cu at 3.34 Å and 12 Si (6 at 3.53 and 6 at 3.90 Å)", "Cu1": "4 Si (2 at 2.33 and 2 at 2.41 Å) and 6 Cu (2 at 2.50, 2 at 2.54 and 2 at 2.82 Å)", "Cu2": "3 Si (2 at 2.36 and 1 at 2.58 Å), 9 Cu at 2.50 to 3.18 Å and 1 Ba at 3.34 Å", "Si": "7 Cu at 2.33 to 2.58 Å, 1 Si at 2.54 Å and 2 Ba at 3.53 and 3.90 Å [1 more Cu at 3.61 Å]"}, "lowest_mixture_of_other_formulas": [{"formula": "BaCu9Si4", "space_group": "I4/mcm", "share_of_atoms": 0.737, "formation_energy_eV_per_atom": -0.218, "structure_is_from": "the Materials Project"}, {"formula": "Cu4Si", "space_group": "P2_13", "share_of_atoms": 0.197, "formation_energy_eV_per_atom": -0.081, "structure_is_from": "our own calculations"}, {"formula": "Si", "share_of_atoms": 0.066}], "energy_above_that_mixture_meV_per_atom": 81}, "structure": {"cell": {"a": 11.28, "c": 7.62}, "sites": [["Ba", "3a", 0, 0, 0], ["Cu", "18g", 0.3265, 0, 0.5], ["Cu", "18h", 0.0939, 0.9061, 0.3666], ["Si", "18h", 0.1338, 0.8662, 0.6893]], "relaxed_in": "r²SCAN", "before_relaxation": {"source": "a calculated one from the Alexandria database", "space_group": "R-3m", "cell": {"a": 11.355, "c": 7.731}, "sites": [["Ba", "3a", 0, 0, 0], ["Cu", "18g", 0.3255, 0, 0.5], ["Cu", "18h", 0.091, 0.909, 0.3652], ["Si", "18h", 0.1347, 0.8653, 0.6892]]}}, "notes_on_the_results": {"notes": ["No lower state came from starting with parallel spins."]}, "run_times": {"relaxation_and_ground_state": ["The learned potential PET-MAD, first guess at the structure, which DFT may not use (19 atoms): 15 s on 4 vCPUs (AMD EPYC).", "r²SCAN single point, 2 runs (19 atoms): 23 s (5×5×5 k-mesh, light settings) and 36 s (28 k-points, spin-polarised) on 4 vCPUs (Intel Xeon).", "r²SCAN single point, 3 runs (19 atoms): from 10 s (5×5×5 k-mesh, spin-polarised, light settings) to 12 s (7×7×7 k-mesh) on 16 vCPUs (Intel Xeon), summing to 33 s.", "r²SCAN relaxation (19 atoms, 175 k-points, 6 steps): 20 s on 16 vCPUs (Intel Xeon).", "r²SCAN single point with band energies (19 atoms, 180 k-points, bands at 110 k-points): 30 s on 16 vCPUs (Intel Xeon).", "Together these used 27 vCPU-minutes."]}}